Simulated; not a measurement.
{"formula": "BaZnAlGe2", "space_group": "I-4m2", "property": "orbital make-up of the electronic states", "method": {"name": "r²SCAN, with Löwdin's projections of the states", "program": "our DFT code", "known_error": "In our tests on 61 crystals, our DFT code and VASP agreed within 0.05 eV on a centre and 1 point on a share nine times in ten, but another choice of orbitals often changes a share by 10 to 60% of itself, and typically moves a centre by 0.1 eV, or by 0.3 for an early metal's d and 0.7 for a metal's p."}, "notes": ["Our DFT code projects the states on free atoms' orbitals, made orthogonal by Löwdin's method, and our own script averages over energy, so counts and shares are approximate.", "A shell's centre is the mean energy of the middle 80% of its filled states, over all its element's atoms, and its marks are the means around their 10% and 90% points. Its count includes its share of the bonds, so a formally empty shell has one too.", "In our tests against measurement (in arXiv:1505.05245 and arXiv:2007.11150), r²SCAN put the d states of Zn and Cd 1.6 to 3.2 eV too high.", "Energies are from the Fermi level, and states are counted down to −17 eV. A shell may have gaps between its marks, so its centre is a mean and needn't be a level. Weight in a distant band can pull a mark far out, and the centre too.", "Densities of states are of both spins, and are converged to about 5%, except beside narrow peaks and in dips. Those at the Fermi level are averaged over about 0.1 eV, so beside a steep edge they take in its tail.", "The rest of the states lies in shells that aren't named, such as most elements' outer s, or in no orbital, as between the atoms. Most metals' empty p shells aren't projected on, so their neighbours' counts and shares take in part of that weight.", "The empty d shell of Ba is projected on for the shares, and not for the counts.", "The d shell of Ba is wide enough to take in part of the neighbours' states, so its weight at the Fermi level can be too high.", "These states are calculated without spin–orbit coupling, which would split Ba 5p."], "values": {"filled_shells": {"Ba 5p": {"electrons_per_atom": 6.0, "centre_eV": -13.75, "lower_mark_eV": -14.0, "upper_mark_eV": -12.9}, "Zn 3d": {"electrons_per_atom": 10.0, "centre_eV": -7.48, "lower_mark_eV": -7.8, "upper_mark_eV": -7.2}, "Al 3p": {"electrons_per_atom": 2.2, "centre_eV": -4.57, "lower_mark_eV": -9.6, "upper_mark_eV": -1.3}, "Ge 4s": {"electrons_per_atom": 1.6, "centre_eV": -8.16, "lower_mark_eV": -10.2, "upper_mark_eV": -3.2}, "Ge 4p": {"electrons_per_atom": 3.5, "centre_eV": -2.53, "lower_mark_eV": -6.0, "upper_mark_eV": -0.5}}, "states_at_the_fermi_level_per_eV_per_atom": 0.33, "mean_states_per_eV_per_atom_in_ranges_from_the_fermi_level": {"−1.5 to 0 eV": 0.41, "−0.3 to 0 eV": 0.42, "0 to 0.3 eV": 0.32, "0 to 1.5 eV": 0.22}, "shares_at_the_fermi_level_percent": {"Ge 4p": 67, "Ba 5d": 14, "Al 3p": 5, "Ge 4s": 4, "Zn 3d": 1, "the rest": 10}, "states_at_the_fermi_level_per_eV_per_atom_of_its_element": {"Ba 5d": 0.23, "Zn 3d": 0.02, "Al 3p": 0.079, "Ge 4s": 0.031, "Ge 4p": 0.55}}, "structure": {"cell": {"a": 4.231, "c": 12.809}, "sites": [["Ba", "2a", 0, 0, 0], ["Zn", "2c", 0, 0.5, 0.25], ["Al", "2d", 0, 0.5, 0.75], ["Ge", "4e", 0, 0, 0.3671]], "relaxed_in": "r²SCAN", "starting_structure": "a calculated one from the Alexandria database"}, "ground_state": {"method": "r²SCAN", "program": "our DFT code", "energy_above_hull_meV_per_atom": 53, "magnetic_order": "none"}, "notes_on_the_results": {"notes": ["Within 1.5 eV of the Fermi level the density of states, per eV and atom and averaged over about 0.1 eV, is highest (0.52) at −1.35 eV. Within 1.5 eV of the Fermi level it is lowest (0.15) at +0.95 eV."]}, "run_times": {"this_property": ["Our DFT code, r²SCAN single point with density of states, 2 runs (5 atoms, 9×9×9 k-mesh, 16×16×16 k-mesh for the density of states): 54 to 72 s each on 4 vCPUs (AMD EPYC).", "Of these, the runs added for the analysis of the shells (methods run: r²SCAN) used 4.8 vCPU-minutes.", "Of these, the runs added for the analysis of the Fermi level (methods run: r²SCAN) used 3.6 vCPU-minutes.", "A calculation may also rest on runs that weren't added for it."]}}